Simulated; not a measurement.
{"formula": "ZrO2", "crystal": "monoclinic ZrO2", "space_group": "P2_1/c", "property": "how much a point defect lowers the lattice thermal conductivity", "of": {"defect": "Fe between the atoms", "charge": 3, "unpaired_electrons": 3, "masses_amu": {"Fe": 55.8}, "1e20_per_cm3_as_percent_of_the_atoms": 0.12}, "series": ["Defects between the atoms in monoclinic ZrO2, at a charge of +3, as scatterers of heat", "Fe between the atoms in monoclinic ZrO2, at each charge, as a scatterer of heat", "Fe between the atoms in different crystals, at a charge of +3, as a scatterer of heat"], "method": {"programs": "VASP 6.6.1 for the forces, phono3py 4.13 for three-phonon scattering and the Boltzmann equation, FourPhonon 1.3 for four-phonon scattering, and our own scripts for the sum over the three lowest branches, isotope scattering (by Tamura's formula), relaxations, force constants and T-matrix", "steps": ["The defect's spin and starting structure were taken from a separate search of ours in VASP, among several structures. By that search's energies in r²SCAN, set against HSE06's band edges, this is its stable charge for Fermi levels from 0.65 to 2.17 eV above the valence-band top, in a gap of 5.21 eV.", "It was relaxed in r²SCAN in supercells of 72 and 144 sites, and from r²SCAN's structure in HSE06 and in PBEsol in 72, each at that method's own lattice constants, in a uniform background charge, with its spin held. Its distances and stretching constants are given for the large supercell in r²SCAN, and for the small one in the other two. ", "In each of those, force constants were calculated for the guest and its first neighbours, and for any far-moved or spin-bearing atoms and their neighbours, by moves of ±0.02 Å, with symmetry used for equivalent atoms. In r²SCAN's small supercell that was done for the nearest 17 atoms, out to about the second neighbours, and every method takes the outer ones' part from there. HSE06 and PBEsol take the change from the small supercell to the large one from r²SCAN. Further out, to about 9 Å, the change in the force constants comes from the defect's strain and the pure crystal's third-order constants.", "Each phonon's rate of scattering is the T-matrix's, which holds to all orders for one defect in an endless crystal (after Mingo and others, 2010). It's averaged over the defect's orientations, multiplied by the concentration, and added to the phonon's other rates. A rate that is given for a frequency is a weighted mean over the phonons within about 12% of it, each scaled to it as the fourth power (or within about 20% and as the square, for the pure crystal's). So near a sharp resonance it can be far from the rate at that very frequency. Mass and bonds interfere, so their separate parts don't add up to the whole. A resonance here is a frequency at which one scattering channel's phase shift rises through an odd multiple of π/2, where that channel scatters as strongly as it can. It may be sharp or very broad, and is counted only if the shift goes on by at least 0.1π before it falls back. The shifts are found with the crystal's spectrum smoothed over about 0.2% of its highest frequency, so a resonance that needs a sharper feature of that spectrum, such as a flat band's edge, isn't counted. In 200 tests on coarser grids of frequencies and wavevectors, 96% gave the same result within 3%. In the others the lowest resonance moved by up to 60%, or was found on only one grid.", "The pure crystal was relaxed in each method, at 0 K and with no thermal expansion. HSE06's was relaxed in r²SCAN with the hybrid's change in the forces and stress added, as found in a supercell of 72 atoms.", "Its harmonic force constants come from moving each atom by ±0.02 Å, in r²SCAN in a supercell of 144 atoms. HSE06's and PBEsol's are those, plus the method's own difference from r²SCAN in 72 atoms. Each supercell has one k-point, away from Γ, and a cutoff of 420 eV. The dipoles' long-range part has VASP's Born charges in PBEsol, and the electronic permittivity in r²SCAN from our DFT code. It's multiplied by 1.04 in HSE06 and 0.92 in PBEsol, as fitted to their distant force constants.", "Its third- and fourth-order constants were fitted to the forces in small, randomly shaken supercells, in r²SCAN and in PBEsol. HSE06 has no fit of its own. It takes r²SCAN's, with the third order multiplied by 1.03, the ratio of the two methods' cubic forces in one shaken supercell.", "The conductivity is the lattice's alone, with three-phonon, four-phonon and natural isotope scattering, and is a mean over directions unless one is named. Relaxation times were summed over a mesh of 2,197 wavevectors, except in the three lowest branches, which our own script summed over 6,000 distinct ones that crowd towards Γ. There the three- and four-phonon rates are interpolated, with the three-phonon ones near Γ calculated on meshes two and four times as fine. For longer waves than were calculated, both are taken to fall as the square of the frequency. What the full solution of the Boltzmann equation adds to the relaxation times' result was taken from a mesh of 125 wavevectors, and the tunnelling between branches was added."], "known_error": "This method missed our pass mark against measurements at 300 K. For 11 impurities that give few free carriers, r²SCAN's added thermal resistivity is typically off by a factor of 1.6, either way, where the mark was 1.5. The worst three are off by 2.5 to 3, and the conductivity itself typically by 22%. Of 21 pairs of their samples that differ clearly, 15 are in the right order. A twelfth impurity gave no result. No oxide or interstitial is in that check. It's much worse for dopants that give free carriers. For five in Si, 3C-SiC and GaN, the measured added resistivity is typically four times r²SCAN's, and can be far more, probably because the carriers' own scattering is left out. So these values aren't those of a crystal with that many free carriers. The change in the force constants is cut off beyond the nearest atoms, in every method alike. Against r²SCAN's own forces for a frozen sound wave, on ten dopants, that put the bonds' part of the scattering off by about 10% in the middle of the acoustic band, and by a typical factor of 1.5 (2.7 at worst) at the lowest frequencies tested, either way. Against published calculations of 12 defects, r²SCAN's added resistivity is within 40% for nine. For three shallow dopants it's about two to four times smaller than theirs, which we haven't explained."}, "results": {"r²SCAN": {"mean_conductivity_at_300_K_without_free_carriers_W_per_m_K": {"pure": 10.9, "1e17 per cm³": 10.9, "1e18 per cm³": 10.8, "1e19 per cm³": 10.6, "1e20 per cm³": 8.84, "1e21 per cm³": 4.79}, "defects_per_cm3_that_lower_it_by": {"a tenth": 4.4e+19, "half": 6.9e+20}, "with_1e20_defects_per_cm3": {"fall_at_300_K_percent": 19, "added_thermal_resistivity_at_300_K_m_K_per_kW": 21, "conductivity_at_300_K_with_part_of_the_scattering_W_per_m_K": {"the change of the bonds alone, as if the guest had no mass": 8.99}, "other_conductivities_W_per_m_K": {"along a, at 300 K": {"pure": 10.6, "with_defects": 8.69}, "along b, at 300 K": {"pure": 12.6, "with_defects": 10.1}, "across a and b, at 300 K": {"pure": 9.39, "with_defects": 7.69}, "at 200 K": {"pure": 17.6, "with_defects": 12.6}, "at 400 K": {"pure": 8.03, "with_defects": 6.93}, "at 600 K": {"pure": 5.47, "with_defects": 5.01}, "with boundaries that limit free paths to 20 nm, at 300 K": {"pure": 5.2, "with_defects": 4.4}, "with boundaries that limit free paths to 100 nm, at 300 K": {"pure": 7.6, "with_defects": 6.14}, "with boundaries that limit free paths to 1000 nm, at 300 K": {"pure": 9.68, "with_defects": 7.75}}, "below_which_half_of_the_heat_is_carried_by_relaxation_times_at_300_K": {"frequency_THz": {"pure": 2.9}, "free_path_nm": {"pure": 27}}, "mean_scattering_rates_of_phonons_at_300_K_per_ns": {"1.5 THz": {"by_the_defects": 5.7, "by_their_bonds_alone": 5.5, "in_the_pure_crystal": 55}, "2 THz": {"by_the_defects": 16, "by_their_bonds_alone": 15, "in_the_pure_crystal": 85}, "3 THz": {"by_the_defects": 87, "by_their_bonds_alone": 58, "in_the_pure_crystal": 170}, "4 THz": {"by_the_defects": 140, "by_their_bonds_alone": 120, "in_the_pure_crystal": 270}, "6 THz": {"by_the_defects": 180, "by_their_bonds_alone": 170, "in_the_pure_crystal": 480}, "8 THz": {"by_the_defects": 170, "by_their_bonds_alone": 190, "in_the_pure_crystal": 680}}}, "lowest_resonance": {"frequency_THz": 3.2}, "the_guest's_neighbours": [{"to": "2 O", "distance_Å": 1.81, "stretching_constant_eV_per_Å2": 13.4}, {"to": "2 O", "distance_Å": 1.85, "stretching_constant_eV_per_Å2": 11.6}, {"to": "2 Zr", "distance_Å": 2.59, "stretching_constant_eV_per_Å2": 8.0}], "principal_stiffnesses_against_moving_that_atom_alone_eV_per_Å2": {"Fe": [9.7, 35.3, 37.8]}}, "HSE06": {"mean_conductivity_at_300_K_without_free_carriers_W_per_m_K": {"pure": 10.7, "1e17 per cm³": 10.7, "1e18 per cm³": 10.7, "1e19 per cm³": 10.4, "1e20 per cm³": 8.83, "1e21 per cm³": 4.93}, "defects_per_cm3_that_lower_it_by": {"a tenth": 4.8e+19, "half": 7.8e+20}, "with_1e20_defects_per_cm3": {"fall_at_300_K_percent": 17, "added_thermal_resistivity_at_300_K_m_K_per_kW": 20, "conductivity_at_300_K_with_part_of_the_scattering_W_per_m_K": {"the change of the bonds alone, as if the guest had no mass": 8.99}, "other_conductivities_W_per_m_K": {"along a, at 300 K": {"pure": 10.7, "with_defects": 8.86}, "along b, at 300 K": {"pure": 12.0, "with_defects": 9.78}, "across a and b, at 300 K": {"pure": 9.44, "with_defects": 7.86}, "at 200 K": {"pure": 17.5, "with_defects": 12.8}, "at 400 K": {"pure": 7.95, "with_defects": 6.94}, "at 600 K": {"pure": 5.42, "with_defects": 5.0}, "with boundaries that limit free paths to 20 nm, at 300 K": {"pure": 5.15, "with_defects": 4.39}, "with boundaries that limit free paths to 100 nm, at 300 K": {"pure": 7.5, "with_defects": 6.12}, "with boundaries that limit free paths to 1000 nm, at 300 K": {"pure": 9.53, "with_defects": 7.74}}, "below_which_half_of_the_heat_is_carried_by_relaxation_times_at_300_K": {"frequency_THz": {"pure": 2.9}, "free_path_nm": {"pure": 27}}, "mean_scattering_rates_of_phonons_at_300_K_per_ns": {"1.5 THz": {"by_the_defects": 4.6, "by_their_bonds_alone": 4.5, "in_the_pure_crystal": 54}, "2 THz": {"by_the_defects": 13, "by_their_bonds_alone": 13, "in_the_pure_crystal": 86}, "3 THz": {"by_the_defects": 82, "by_their_bonds_alone": 52, "in_the_pure_crystal": 170}, "4 THz": {"by_the_defects": 130, "by_their_bonds_alone": 120, "in_the_pure_crystal": 280}, "6 THz": {"by_the_defects": 180, "by_their_bonds_alone": 170, "in_the_pure_crystal": 490}, "8 THz": {"by_the_defects": 170, "by_their_bonds_alone": 180, "in_the_pure_crystal": 690}}}, "lowest_resonance": {"frequency_THz": 3.2}, "the_guest's_neighbours": [{"to": "2 O", "distance_Å": 1.81, "stretching_constant_eV_per_Å2": 13.1}, {"to": "2 O", "distance_Å": 1.86, "stretching_constant_eV_per_Å2": 12.5}, {"to": "2 Zr", "distance_Å": 2.59, "stretching_constant_eV_per_Å2": 8.7}], "principal_stiffnesses_against_moving_that_atom_alone_eV_per_Å2": {"Fe": [9.7, 37.9, 39.3]}}, "PBEsol": {"mean_conductivity_at_300_K_without_free_carriers_W_per_m_K": {"pure": 10.8, "1e17 per cm³": 10.8, "1e18 per cm³": 10.8, "1e19 per cm³": 10.6, "1e20 per cm³": 8.85, "1e21 per cm³": 4.87}, "defects_per_cm3_that_lower_it_by": {"a tenth": 4.5e+19, "half": 7.3e+20}, "with_1e20_defects_per_cm3": {"fall_at_300_K_percent": 18, "added_thermal_resistivity_at_300_K_m_K_per_kW": 21, "conductivity_at_300_K_with_part_of_the_scattering_W_per_m_K": {"the change of the bonds alone, as if the guest had no mass": 9.03}, "other_conductivities_W_per_m_K": {"along a, at 300 K": {"pure": 10.4, "with_defects": 8.59}, "along b, at 300 K": {"pure": 12.8, "with_defects": 10.3}, "across a and b, at 300 K": {"pure": 9.34, "with_defects": 7.66}, "at 200 K": {"pure": 17.9, "with_defects": 12.9}, "at 400 K": {"pure": 7.98, "with_defects": 6.92}, "at 600 K": {"pure": 5.42, "with_defects": 4.97}, "with boundaries that limit free paths to 20 nm, at 300 K": {"pure": 5.16, "with_defects": 4.37}, "with boundaries that limit free paths to 100 nm, at 300 K": {"pure": 7.55, "with_defects": 6.11}, "with boundaries that limit free paths to 1000 nm, at 300 K": {"pure": 9.64, "with_defects": 7.74}}, "below_which_half_of_the_heat_is_carried_by_relaxation_times_at_300_K": {"frequency_THz": {"pure": 2.8}, "free_path_nm": {"pure": 28}}, "mean_scattering_rates_of_phonons_at_300_K_per_ns": {"1.5 THz": {"by_the_defects": 5.4, "by_their_bonds_alone": 5.1, "in_the_pure_crystal": 55}, "2 THz": {"by_the_defects": 15, "by_their_bonds_alone": 14, "in_the_pure_crystal": 86}, "3 THz": {"by_the_defects": 100, "by_their_bonds_alone": 58, "in_the_pure_crystal": 170}, "4 THz": {"by_the_defects": 130, "by_their_bonds_alone": 120, "in_the_pure_crystal": 270}, "6 THz": {"by_the_defects": 170, "by_their_bonds_alone": 160, "in_the_pure_crystal": 480}, "8 THz": {"by_the_defects": 180, "by_their_bonds_alone": 190, "in_the_pure_crystal": 710}}}, "lowest_resonance": {"frequency_THz": 3.0}, "the_guest's_neighbours": [{"to": "2 O", "distance_Å": 1.8, "stretching_constant_eV_per_Å2": 13.2}, {"to": "2 O", "distance_Å": 1.86, "stretching_constant_eV_per_Å2": 11.1}, {"to": "2 Zr", "distance_Å": 2.57, "stretching_constant_eV_per_Å2": 7.9}], "principal_stiffnesses_against_moving_that_atom_alone_eV_per_Å2": {"Fe": [8.6, 33.6, 37.3]}}}, "agreement": "At 300 K, 1e20 of these defects per cm³ lower the mean conductivity by 19% in r²SCAN, 17% in HSE06 and 18% in PBEsol. So the methods agree closely on the added resistivity, whose largest value is 1.07 times the smallest. The lowest resonance is at 3.2 THz in r²SCAN, 3.2 THz in HSE06 and 3.0 THz in PBEsol.", "structure": {"host": {"cell_in_Å": {"r²SCAN": {"a": 5.153, "b": 5.229, "c": 5.327, "β": 99.356}, "HSE06": {"a": 5.146, "b": 5.204, "c": 5.318, "β": 99.431}, "PBEsol": {"a": 5.128, "b": 5.215, "c": 5.293, "β": 99.557}}, "sites_in_r²SCAN": [["Zr", "4e", 0.2237, 0.0419, 0.2903], ["O", "4e", 0.0506, 0.7425, 0.5215], ["O", "4e", 0.4302, 0.1654, 0.6567]], "starting_structure": "a measured one from the Crystallography Open Database"}, "the_guest's_place_in_r²SCAN_as_fractions_of_the_cell": [0.5, 0.0, 0.0], "nearby_atoms_in_r²SCAN_in_Å_from_the_guest_with_x_along_a_and_y_in_the_plane_of_a_and_b": [["Fe", 0.0, 0.0, 0.0], ["O", 0.06, -0.78, 1.64], ["O", -0.06, 0.78, -1.64], ["O", 0.46, -1.61, -0.8], ["O", -0.46, 1.61, 0.8], ["Zr", 1.96, -0.23, -1.68], ["Zr", -1.96, 0.23, 1.68], ["O", -2.32, -1.24, 0.13], ["O", 2.32, 1.24, -0.13], ["Zr", 1.32, -2.5, 1.1], ["Zr", -1.32, 2.5, -1.1], ["O", 2.85, -1.29, 0.06], ["O", -2.85, 1.29, -0.06], ["Zr", -1.3, -2.87, -1.11], ["Zr", 1.3, 2.87, 1.11], ["O", -1.89, -1.35, -2.5], ["O", 1.89, 1.35, 2.5]]}, "notes": {"on all the methods": ["These values are for this defect alone, spread at random, with no clusters or precipitates. The higher concentrations may be far more than the crystal can dissolve.", "A charged defect comes with free carriers or with other defects that balance its charge, and their own scattering is left out, as is any heat that carriers conduct. For a shallow dopant, the free carriers can scatter more than the dopant does.", "The charge's pull on the ions is included only within the supercell. In 16 tests in r²SCAN, carrying it on to 11 Å by Coulomb's law typically raised the added resistivity by about 10% (from −4 to +21%), so it's probably a little low here, unless other charges screen that pull. The rates at the lowest frequencies typically rose by half, and at most nearly threefold, while some others fell. In 56 more tests it moved the lowest resonance by over 10% in about a tenth, and at most by a factor of two.", "Scattering by the defect's spin, or by its hopping between equivalent distortions, is left out.", "Spin–orbit coupling is left out.", "In r²SCAN, the added resistivity at 1e20 per cm³ changes by 1.3% without the finest mesh of wavevectors, by relaxation times, and by 8.6% if the second neighbours' own force constants come from the strain alone.", "One of the pure crystal's shear moduli can be found from its long waves in two ways, which elasticity requires to agree. As speeds of sound, they differ by 9% in r²SCAN, probably from errors in the supercell's most distant force constants. ", "The fit of r²SCAN's third-order constants leaves 11% of the cubic forces unexplained, against 3 to 6% in most of our crystals, so the pure crystal's scattering is less sure.", "The pure crystal's own force constants and scattering rates were calculated once beforehand, in 842 core-hours, which the runs below leave out.", "VASP prints its BRMIX warning once in a charged cell's first, rough run, since that starts from neutral atoms' density. That one is harmless."]}, "run_times": ["r²SCAN relaxation in VASP (73 atoms): 884 s on 16 vCPUs (Intel Xeon).", "r²SCAN force constants in VASP, 5 runs (73 atoms): 990 to 2,660 s each on 16 vCPUs (AMD EPYC, Intel Xeon).", "the change in the force constants, and the supercell's stability, 4 runs: 1 to 3 s each on 4 vCPUs (AMD EPYC, Intel Xeon).", "r²SCAN relaxation in VASP, 2 runs (145 atoms): 959 to 1,971 s each on 32 vCPUs (Intel Xeon).", "r²SCAN force constants in VASP, 4 runs (145 atoms): 2,225 to 7,043 s each on 32 vCPUs (AMD EPYC, Intel Xeon).", "the T-matrix, and the Boltzmann equation in phono3py, 3 runs: 116 to 164 s each on 16 vCPUs (AMD EPYC, Intel Xeon).", "the scattering's phase shifts, for any resonances, 3 runs: 47 to 67 s each on 16 vCPUs (AMD EPYC).", "HSE06 relaxation in VASP, 2 runs (73 atoms): 1,620 to 1,889 s each on 32 vCPUs (Intel Xeon).", "HSE06 single point, with the orbitals' phases, in VASP (73 atoms): 1,180 s on 32 vCPUs (AMD EPYC).", "HSE06 force constants in VASP, 4 runs (73 atoms): 3,846 to 5,422 s each on 32 vCPUs (AMD EPYC, Intel Xeon).", "PBEsol relaxation in VASP (73 atoms): 554 s on 16 vCPUs (Intel Xeon).", "PBEsol force constants in VASP (73 atoms): 1,456 s on 16 vCPUs (Intel Xeon)."]}